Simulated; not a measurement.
{"formula": "MgNiRh", "space_group": "Imma", "property": "relaxed structure and formation energy", "method": {"name": "r²SCAN", "program": "dft", "known_error": "On alloys and other crystals with few anions or none in our tests, it missed measured formation enthalpies by 0.05 eV per atom and volumes by 1.5% on average. Its competing phases and elements may have used any of our builds. Put on one zero, their energies agreed within 0.13 meV per atom in nine of ten, but about one magnetic run in fifty ended in another state."}, "notes": ["A learned potential took the relaxation's first steps, and DFT finished it. No distortion of lower symmetry was looked for, except any that an order of spins or orbitals brings, so the crystal may be unstable against one.", "The hull is built from a list of measured and predicted phases of these elements, in the same method. Most of those were relaxed by a learned potential and then loosely by DFT, which in a few left the potential's cell as it was.", "In our tests the cohesive energies of 22 transition metals missed by 0.4 eV per atom on average, and a compound carries its elements' errors in proportion.", "The states at the Fermi level are averaged over about 0.1 eV.", "The formation energy is relative to hcp Mg, ferromagnetic fcc Ni and fcc Rh.", "Our list of phases has no other structure of this formula, so none was compared."], "values": {"formation_energy_eV_per_atom": -0.249, "energy_above_hull_meV_per_atom": 62, "cohesive_energy_eV_per_atom": 4.18, "band_gap_eV": 0.0, "states_at_fermi_level_per_eV_per_atom": 0.64, "unenhanced_sommerfeld_coefficient_mJ_per_K2_per_mol_of_atoms": 1.5, "density_g_per_cm3": 7.23, "volume_Å3_per_atom": 14.24, "magnetic_order": "none", "dimensions_of_bonding": 3, "is_polar": false, "nearest_neighbours_Å": {"Ni–Ni": 2.38, "Ni–Rh": 2.47, "Mg–Rh": 2.84}, "neighbours": {"Mg": "6 Rh (4 at 2.84 and 2 at 2.91 Å), 6 Ni (2 at 2.86 and 4 at 2.97 Å) and 4 Mg (2 at 2.96 and 2 at 3.10 Å)", "Ni": "2 Ni at 2.38 Å, 4 Rh at 2.47 Å and 6 Mg (2 at 2.86 and 4 at 2.97 Å) [icosahedron]", "Rh": "4 Ni at 2.47 Å, 2 Rh at 2.58 Å and 6 Mg (4 at 2.84 and 2 at 2.91 Å) [icosahedron]"}, "lowest_mixture_of_other_formulas": [{"formula": "MgRh", "space_group": "Pm-3m", "share_of_atoms": 0.667, "formation_energy_eV_per_atom": -0.467, "structure_is_from": "the Materials Project"}, {"formula": "Ni", "share_of_atoms": 0.333}], "energy_above_that_mixture_meV_per_atom": 62}, "structure": {"cell": {"a": 4.769, "b": 5.156, "c": 6.949}, "sites": [["Mg", "4e", 0, 0.25, 0.624], ["Ni", "4c", 0.25, 0.25, 0.25], ["Rh", "4a", 0, 0, 0]], "relaxed_in": "r²SCAN", "before_relaxation": {"source": "a calculated one from the Alexandria database", "space_group": "Imma", "cell": {"a": 4.825, "b": 5.228, "c": 7.009}, "sites": [["Mg", "4e", 0, 0.25, 0.6238], ["Ni", "4c", 0.25, 0.25, 0.25], ["Rh", "4a", 0, 0, 0]]}}, "notes_on_the_results": {"notes": ["No lower state came from starting with parallel or opposed spins. The first, coarse run had moments, which died in the relaxation."]}, "run_times": {"relaxation_and_ground_state": ["The learned potential PET-OMat, first guess at the structure, which DFT may not use (6 atoms): 10 s on 4 vCPUs (AMD EPYC).", "r²SCAN single point, 9 runs: from 10 s (6 atoms, 384 k-points, light settings) to 43 s (12 atoms, 192 k-points, spin-polarised, light settings) on 4 vCPUs (AMD EPYC), summing to 2.7 min.", "r²SCAN single point, 2 runs (12 atoms, 192 k-points, spin-polarised, light settings): 12 to 21 s each on 16 vCPUs (AMD EPYC).", "r²SCAN relaxation, 3 runs (6 atoms): from 11 s (8×8×8 k-mesh, spin-polarised, 5 steps) to 13 s (1,152 k-points, 4 steps) on 16 vCPUs (AMD EPYC), summing to 36 s.", "r²SCAN single point with band energies (6 atoms, 8×8×8 k-mesh, bands at 433 k-points): 8 s on 16 vCPUs (AMD EPYC).", "Together these used 32 vCPU-minutes."]}}